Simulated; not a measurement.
{"formula": "Ti2CrCu", "space_group": "P4/mmm", "property": "orbital make-up of the electronic states", "method": {"name": "r²SCAN, with Löwdin's projections of the states", "program": "our DFT code", "known_error": "In our tests on 61 crystals, our DFT code and VASP agreed within 0.05 eV on a centre and 1 point on a share nine times in ten, but another choice of orbitals often changes a share by 10 to 60% of itself, and typically moves a centre by 0.1 eV, or by 0.3 for an early metal's d and 0.7 for a metal's p."}, "notes": ["Our DFT code projects the states on free atoms' orbitals, made orthogonal by Löwdin's method, and our own script averages over energy, so counts and shares are approximate.", "A shell's centre is the mean energy of the middle 80% of its filled states, over all its element's atoms, and its marks are the means around their 10% and 90% points. Its count includes its share of the bonds, so a formally empty shell has one too.", "Energies are from the Fermi level, and states are counted down to −12 eV, or −17 for Ti 3d and Cr 3d. A shell may have gaps between its marks, so its centre is a mean and needn't be a level. Weight in a distant band can pull a mark far out, and the centre too.", "Densities of states are of both spins, and are converged to about 5%, except beside narrow peaks and in dips. Those at the Fermi level are averaged over about 0.1 eV, so beside a steep edge they take in its tail.", "The rest of the states lies in shells that aren't named, such as most elements' outer s, or in no orbital, as between the atoms. Most metals' empty p shells aren't projected on, so their neighbours' counts and shares take in part of that weight.", "The remaining notes are on the crystal's structure and ground state.", "r²SCAN puts the magnetic metals Cr, Fe and Co too low in energy beside many of their compounds, so one that has been made can seem unstable, most of all where that element is among its competing phases.", "r²SCAN can give a metal moments that are too large, or that the real one lacks, and can choose the wrong order."], "structure": {"cell": {"a": 3.037, "c": 6.281}, "sites": [["Ti", "2g", 0, 0, 0.247], ["Cr", "1c", 0.5, 0.5, 0], ["Cu", "1d", 0.5, 0.5, 0.5]], "relaxed_in": "r²SCAN", "starting_structure": "a calculated one from the Alexandria database"}, "values": {"filled_shells": {"Ti 3d": {"electrons_per_atom": 2.9, "centre_eV": -1.72, "lower_mark_eV": -3.9, "upper_mark_eV": -0.3}, "Cr 3d": {"electrons_per_atom": 5.2, "centre_eV": -1.81, "lower_mark_eV": -3.1, "upper_mark_eV": -0.6}, "Cu 3d": {"electrons_per_atom": 9.6, "centre_eV": -3.57, "lower_mark_eV": -4.2, "upper_mark_eV": -2.6}}, "states_at_the_fermi_level_per_eV_per_atom": 0.9, "mean_states_per_eV_per_atom_in_ranges_from_the_fermi_level": {"−1.5 to 0 eV": 0.97, "−0.3 to 0 eV": 0.89, "0 to 0.3 eV": 0.92, "0 to 1.5 eV": 1.0}, "shares_at_the_fermi_level_percent": {"Ti 3d": 52, "Cr 3d": 22, "Cu 3d": 5, "the rest": 22}, "states_at_the_fermi_level_per_eV_per_atom_of_its_element": {"Ti 3d": 0.93, "Cr 3d": 0.77, "Cu 3d": 0.18}}, "ground_state": {"method": "r²SCAN", "program": "our DFT code", "energy_above_hull_meV_per_atom": 73, "magnetic_order": "ferromagnetic"}, "notes_on_the_results": {"notes": ["Within 1.5 eV of the Fermi level the density of states, per eV and atom and averaged over about 0.1 eV, is highest (1.56) at the upper end of that range. Within 1.5 eV of the Fermi level it is lowest (0.68) at +0.95 eV."]}, "run_times": {"this_property": ["Our DFT code, r²SCAN single point with density of states (4 atoms, 864 k-points, 5,324-point k-mesh for the density of states, spin-polarised): 55 s on 4 vCPUs (AMD EPYC)."]}}